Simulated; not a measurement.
{"reaction": "[Sc(H₂O)₇]³⁺ + C₂O₄²⁻ ⇌ [Sc(C₂O₄)(H₂O)₅]⁺ + 2 H₂O", "what": "Binding of C₂O₄²⁻, to give Sc(III) with 1 × oxalate, at a net charge of +1", "ligand": {"name": "oxalate", "as_a_neutral_molecule": "C₂H₂O₄", "SMILES_without_its_movable_protons,_and_with_its_donors_numbered": "[O-:1]C(=[O:2])C([O-:3])=[O:4]"}, "about": "An equilibrium in water at 25 °C and infinite dilution, of the sort that decides what wet etches, cleans and polishes dissolve and keep in solution. A complex here has one central atom, and is given in its lowest form found, with whatever number of bound waters that has. Ions and ligands are crossed to fill series, so many of these species would really precipitate, polymerise or react further, or form too slowly to be seen, and none of that is considered.", "series": ["Binding of C₂O₄²⁻, to give M(III) with 1 × oxalate, at a net charge of +1", "Binding of L, with a charge of −2, to give Sc(III) with 1 × L, at a net charge of +1", "Binding of C₂O₄²⁻, to give Sc(III) with n × oxalate, at a net charge of +3 − 2n"], "method": {"solvent": "There are two models of the water, both inside a continuum. The fuller one gives each solute 12 explicit outer waters, beyond any that are bound to its centre. The other has no outer waters. The continuum has no hydrogen bonds, and hydrates small or highly charged ions too weakly, so without outer waters a reaction that neutralises charge is often too favourable by many powers of ten.", "structures": "The learned potential OrbMol-v2, with a cheap continuum and corrections from DFT, searched the number of bound waters, the donors, the protons' places, the shape and the conformation. The lowest forms were then relaxed in B3LYP-D4 by PySCF, in C-PCM water with SMD's radii, with def2-SVP on H to F, def2-TZVP on heavier atoms (less the main groups' f functions), and diffuse functions on N, chalcogens and halogens. They were ranked by their free energy in ωB97M-V, the main method, less 8 kJ/mol for each bound water, which is our estimate of its gain from outer waters. The lowest was given outer waters, as were any close second and any likely form with one or two more bound waters, which may last only among outer ones. The lowest of those was then taken, by that method and the potential's vibrations, or by DFT's own where those were in doubt. It's used in every method. The model with no outer waters uses the form from which that cluster was begun, which needn't be its own lowest. Except under its clusters, a species is described below as it is with no outer waters.", "outer_waters": "The learned potential searched about 250 arrangements of the outer waters on that form, and B3LYP-D4 relaxed the whole of the likeliest cluster in which the solute keeps its protons and ligands. Its vibrations are from one-sided differences of DFT's forces, less the potential's estimate of their anharmonic error. A solute X has the chemical potential of X(H₂O)₁₂, less that of (H₂O)₁₂ at a twelfth of the liquid's concentration. One minimum so stands for the liquid's many arrangements. Bound waters may come off as it relaxes, which leaves more than 12 outer ones, and those further ones are subtracted at water's own chemical potential. The solute's conformation isn't searched again among the waters, so it may keep an inner hydrogen bond that they would really open. A free ligand, or an ion with only water's ligands, usually has the mean of two or three independent searches. Any CCSD(T) value with outer waters is ωB97M-V's, plus what CCSD(T) changes in the reaction without them, in which each proton is for this counted as H₃O⁺ less H₂O. There is none if a species has another form among the waters.", "free_energies": "All methods share the terms for nuclear motion: a rigid rotor with B3LYP-D4's unscaled harmonic vibrations, from differences of its forces, with Grimme's free-rotor entropy for modes under about 100 cm⁻¹. Small imaginary wavenumbers, which waters' nearly free turns often give, count as real. The terms include the spin's multiplicity and the symmetry number, which for a complex and its clusters is that of its donors on the nearest ideal polyhedron, halved if it's chiral and its ligand isn't. A linear complex has the whole molecule's, if that is larger. Other forms, conformers and orbital degeneracy aren't counted. Solutes are at 1 mol/L, and water is the pure liquid.", "energies": "Final energies are single points by PySCF, in the def2-TZVPD basis with density fitting, in SMD's continuum of water at 25 °C, with SMD18's radii for Br and I and at least 2 Å for each metal. Elements past Kr have def2's scalar-relativistic core potentials, and there is no other relativity, no spin–orbit coupling and no counterpoise correction. The second continuum is C-PCM, with 1.2 times the van der Waals radii (1.32 Å for H, and at least 2.4 Å for metals) and no surface tensions. The values in a vacuum are on the same structures. There most ions with two or more negative charges don't bind their last electrons, which only the basis holds in. CCSD(T) is a composite estimate of its basis limit in a vacuum, with ωB97M-V's solvation energy added: Hartree–Fock in quadruple zeta, MP2's correlation extrapolated from triple and quadruple zeta (both by PySCF), and Psi4's DLPNO-CCSD(T) less its local MP2 in triple zeta, with its normal cut-offs, but for a tight one on pairs and looser ones on triples. The bases are jun-cc-pV(n+d)Z for H, B to F and Al to Cl, cc-pwCVnZ for the d block, and aug-cc-pwCVnZ less its highest diffuse shell for the heavier p block, with core potentials from Cu on. The d block's outer cores and the heavier p block's d shells are correlated, and other cores are frozen. On 14 small reactions of ours, the local approximation was 0.014 eV (0.6% of their mean size) from canonical CCSD(T) on average, and at most 0.04 eV (3%), and bound every complex a little too weakly.", "water": "With outer waters, a water molecule's chemical potential is the step from (H₂O)₁₂ to (H₂O)₁₃, by the means of about 16 searches of each. Without them, it's that of one molecule in the continuum, at 55.34 mol/L.", "properties": "Charges, spins and Wiberg's bond orders are of ωB97M-V's orbitals in SMD, in intrinsic atomic orbitals that are built on the free atoms' Hartree–Fock orbitals. The frontier levels are that calculation's too, where the lowest empty one is often a diffuse state, and the dipole is about the centre of mass.", "tests": "Of 464 species that were searched again with twice the starts, 13 came out over 14 kJ/mol lower with outer waters, which is 2.5 powers of ten in a constant, and 13 as much higher. The largest fall was 25 kJ/mol. Of 925 searches of outer waters on ions that had several, 1 ended over 25 kJ/mol above their middle one, or the lower of two. Such a stray is left out, but wouldn't be noticed in a complex with a ligand, which nearly always has only one. In 189 reactions with no outer waters, ωB97M-V/def2-QZVPPD was 2.9 kJ/mol from the main method on average (4.2% of their free energies' mean size). In 189 reactions with no outer waters, ωB97M-V by Psi4 was 0.9 kJ/mol from the main method on average (1.3% of their free energies' mean size).", "runs": "The runs below include those on rival forms, whose warnings needn't apply to the forms that are used."}, "results": [{"model": "with 12 outer waters", "equation": "[Sc(H₂O)₇]³⁺ + C₂O₄²⁻ ⇌ [Sc(C₂O₄)(H₂O)₅]⁺ + 2 H₂O", "known_error": "Against 553 binding constants that were measured, or follow from measured constants, ωB97M-V's values with 12 outer waters were 2.5 powers of ten off on average (50% of their mean size), with a mean error of +1.8. The other methods' average misses were: PBE0-D3(BJ) 3.3, r²SCAN-D4 2.9, CCSD(T) 2.5 (on 131). Between like-charged cases that differ only in the ion or the ligand, the 2741 changes were off by 67% of their measured mean size, and 92% of the 1754 of a power of ten or more had the right sign. Within one oxidation state, the 2708 changes were off by 67% of their measured mean size, and 92% of the 1736 of a power of ten or more had the right sign. The check of ωB97M-V, whose marks were 2 powers of ten, 50% and 85%, was missed. For the 172 with a ligand that we class, like this one, as binding by two donors, the mean error was +2.3, with a standard deviation of 1.8. For the 22 with this case's charges, the mean error was +1.6, with a standard deviation of 1.7. For the 7 with this ion, the mean error was +0.7, with a standard deviation of 2.4. For the 9 with this ligand, the mean error was +1.9, with a standard deviation of 1.5.", "scatter": "Independent searches of one solute's outer waters scatter by about 6 kJ/mol, which here is a standard deviation of about 1.4 in the value.", "log₁₀ K of binding": {"ωB97M-V": 12.2, "PBE0-D3(BJ)": 14.2, "r²SCAN-D4": 13.2, "CCSD(T)": 14.5}, "agreement": "The 4 methods agree in sign, and span 2.3, or 19% of ωB97M-V's value. They share the structures and the model of the water, whose errors aren't in that spread."}, {"model": "with no outer waters", "equation": "[Sc(H₂O)₇]³⁺ + C₂O₄²⁻ ⇌ [Sc(C₂O₄)(H₂O)₅]⁺ + 2 H₂O", "known_error": "Against 553 binding constants that were measured, or follow from measured constants, ωB97M-V's values with no outer waters were 9.3 powers of ten off on average (185% of their mean size), with a mean error of +9.3. The other methods' average misses were: PBE0-D3(BJ) 10.0, r²SCAN-D4 10.1, LC-ωPBE-D3(BJ) 10.4, CCSD(T) 9.1 (on 188). Between like-charged cases that differ only in the ion or the ligand, the 2741 changes were off by 121% of their measured mean size, and 93% of the 1754 of a power of ten or more had the right sign. Within one oxidation state, the 2708 changes were off by 120% of their measured mean size, and 93% of the 1736 of a power of ten or more had the right sign. The check of ωB97M-V, whose marks were 2 powers of ten, 50% and 85%, was missed. For the 172 with a ligand that we class, like this one, as binding by two donors, the mean error was +9.8, with a standard deviation of 4.6. For the 22 with this case's charges, the mean error was +14.4, with a standard deviation of 6.3. For the 7 with this ion, the mean error was +13.3, with a standard deviation of 3.9. For the 9 with this ligand, the mean error was +8.8, with a standard deviation of 1.9.", "log₁₀ K of binding": {"ωB97M-V": 21.8, "PBE0-D3(BJ)": 21.9, "r²SCAN-D4": 22.2, "LC-ωPBE-D3(BJ)": 22.0, "CCSD(T)": 24.1}, "agreement": "The 5 methods agree in sign, and span 2.3, or 11% of ωB97M-V's value. They share the structures and the model of the water, whose errors aren't in that spread.", "in_another_continuum": {"ωB97M-V in C-PCM": 34.6}}], "free_energy's_parts_kJ_per_mol": {"ωB97M-V energy in a vacuum": -2320.0, "ωB97M-V SMD solvation": 2211.1, "B3LYP-D4 nuclear motion, with spin and symmetry": -15.6, "total with no outer waters": -124.5, "ωB97M-V change to the model with outer waters": 54.6, "total with 12 outer waters": -69.9}, "species": [{"species": "[Sc(H₂O)₇]³⁺", "spin": "singlet", "coordination_number": 7, "shape": "capped octahedral", "bonds_to_the_centre": [{"donor": "H₂O", "B3LYP-D4_lengths_Å": [2.16, 2.173, 2.178, 2.189, 2.195, 2.199, 2.212], "ωB97M-V_bond_orders": [0.38, 0.36, 0.37, 0.35, 0.35, 0.35, 0.33]}], "ωB97M-V_charges_e": {"Sc": 1.55, "H₂O, on average": 0.21}, "most_positive_proton": {"on": "O", "ωB97M-V_charge_e": 0.447, "B3LYP-D4_bond_length_Å": 0.972}, "ωB97M-V_levels_eV": {"highest filled": -12.753, "lowest empty": 0.235}, "ωB97M-V_dipole_D": 4.63, "ωB97M-V_SMD_solvation_energy_kJ_per_mol": -1905.3, "CCSD_T1_diagnostic": 0.0109, "B3LYP-D4_zero_point_energy_kJ_per_mol": 456.4, "symmetry_number": 3, "searched": {"relaxations by the learned potential": 264, "constitutions ranked by DFT": 11, "forms that DFT began to relax": 6}, "other_forms": [{"form": "[Sc(H₂O)₈]³⁺", "spin": "singlet", "shape": "square antiprismatic", "donors": {"H₂O": 8}, "free_energy_above_it_with_no_outer_waters_kJ_per_mol": {"ωB97M-V": 6.5, "PBE0-D3(BJ)": 12.3, "r²SCAN-D4": 4.6, "LC-ωPBE-D3(BJ)": 13.4}}, {"form": "[Sc(H₂O)₆]³⁺", "spin": "singlet", "shape": "octahedral", "donors": {"H₂O": 6}, "free_energy_above_it_with_no_outer_waters_kJ_per_mol": {"ωB97M-V": -2.6, "PBE0-D3(BJ)": -6.2, "r²SCAN-D4": 3.5, "LC-ωPBE-D3(BJ)": -10.1}}], "forms_compared_with_outer_waters": {"about": "Each is from its own search, and as DFT left it. Their free energies are by ωB97M-V and the learned potential's vibrations, and are unsure by about 10 kJ/mol. ", "forms": [{"form": "[Sc(H₂O)₇]³⁺", "spin": "singlet", "shape": "capped trigonal prismatic", "donors": {"H₂O": 7}, "free_energy_kJ_per_mol": 0}, {"form": "[Sc(H₂O)₈]³⁺", "spin": "singlet", "shape": "square antiprismatic", "donors": {"H₂O": 8}, "free_energy_kJ_per_mol": 9}]}, "its_clusters_with_outer_waters": [{"hydrogen_bonds_given_to_the_outer_waters": 12, "hydrogen_bonds_taken_from_them": 1, "ωB97M-V_charge_on_them_e": 0.93, "B3LYP-D4_bonds_to_the_centre_Å": {"H₂O": [2.141, 2.158, 2.164, 2.188, 2.199, 2.228, 2.256]}, "ωB97M-V_chemical_potential_less_that_with_no_outer_waters_kJ_per_mol": -60.4}, {"hydrogen_bonds_given_to_the_outer_waters": 13, "hydrogen_bonds_taken_from_them": 3, "ωB97M-V_charge_on_them_e": 0.87, "B3LYP-D4_bonds_to_the_centre_Å": {"H₂O": [2.143, 2.181, 2.2, 2.211, 2.22, 2.227, 2.238]}, "ωB97M-V_chemical_potential_less_that_with_no_outer_waters_kJ_per_mol": -45.9}]}, {"species": "C₂O₄²⁻", "spin": "singlet", "ωB97M-V_most_negative_donor's_charge_e": -0.78, "ωB97M-V_levels_eV": {"highest filled": -8.676, "lowest empty": 1.176}, "ωB97M-V_dipole_D": 0.0, "ωB97M-V_SMD_solvation_energy_kJ_per_mol": -932.7, "CCSD_T1_diagnostic": 0.0196, "B3LYP-D4_zero_point_energy_kJ_per_mol": 61.3, "symmetry_number": 4, "searched": {"relaxations by the learned potential": 176, "constitutions ranked by DFT": 1, "forms that DFT began to relax": 2}, "its_clusters_with_outer_waters": [{"hydrogen_bonds_given_to_the_outer_waters": 0, "hydrogen_bonds_taken_from_them": 8, "ωB97M-V_charge_on_them_e": -0.58, "ωB97M-V_chemical_potential_less_that_with_no_outer_waters_kJ_per_mol": -24.8}, {"hydrogen_bonds_given_to_the_outer_waters": 0, "hydrogen_bonds_taken_from_them": 8, "ωB97M-V_charge_on_them_e": -0.53, "ωB97M-V_chemical_potential_less_that_with_no_outer_waters_kJ_per_mol": -19.6}, {"hydrogen_bonds_given_to_the_outer_waters": 0, "hydrogen_bonds_taken_from_them": 8, "ωB97M-V_charge_on_them_e": -0.59, "ωB97M-V_chemical_potential_less_that_with_no_outer_waters_kJ_per_mol": -25.5}]}, {"species": "[Sc(C₂O₄)(H₂O)₅]⁺", "spin": "singlet", "coordination_number": 7, "shape": "capped trigonal prismatic", "opposite_each_other": ["H₂O and H₂O"], "bonds_to_the_centre": [{"donor": "carboxyl O of C₂O₄", "B3LYP-D4_lengths_Å": [2.112, 2.113], "ωB97M-V_bond_orders": [0.45, 0.45]}, {"donor": "H₂O", "B3LYP-D4_lengths_Å": [2.176, 2.184, 2.206, 2.218, 2.271], "ωB97M-V_bond_orders": [0.36, 0.35, 0.34, 0.33, 0.29]}], "ωB97M-V_charges_e": {"Sc": 1.47, "C₂O₄": -1.41, "H₂O, on average": 0.19}, "most_positive_proton": {"on": "O", "ωB97M-V_charge_e": 0.445, "B3LYP-D4_bond_length_Å": 0.971}, "ωB97M-V_levels_eV": {"highest filled": -9.988, "lowest empty": 0.405}, "ωB97M-V_dipole_D": 32.53, "ωB97M-V_SMD_solvation_energy_kJ_per_mol": -565.3, "CCSD_T1_diagnostic": 0.0163, "B3LYP-D4_zero_point_energy_kJ_per_mol": 390.6, "symmetry_number": 2, "searched": {"relaxations by the learned potential": 220, "constitutions ranked by DFT": 32, "forms that DFT began to relax": 9}, "other_forms": [{"form": "[Sc(C₂O₄)(H₂O)₆]⁺", "spin": "singlet", "shape": "square antiprismatic", "donors": {"carboxyl O of C₂O₄": 2, "H₂O": 6}, "free_energy_above_it_with_no_outer_waters_kJ_per_mol": {"ωB97M-V": 10.9, "PBE0-D3(BJ)": 17.2, "r²SCAN-D4": 8.8, "LC-ωPBE-D3(BJ)": 18.0}}, {"form": "[Sc(C₂O₄)(H₂O)₄]⁺", "spin": "singlet", "shape": "octahedral", "donors": {"carboxyl O of C₂O₄": 2, "H₂O": 4}, "free_energy_above_it_with_no_outer_waters_kJ_per_mol": {"ωB97M-V": 5.1, "PBE0-D3(BJ)": -0.4, "r²SCAN-D4": 7.2, "LC-ωPBE-D3(BJ)": -1.7}}], "B3LYP-D4_harmonic_wavenumbers_cm⁻¹": "25 45 66 78 93 104 120 130 142 154 165 185 188 202 206 225 231 236 247 257 263 271 296 317 334 339 363 373 391 422 490 528 530 531 540 567 591 664 779 859 908 1300 1416 1549 1566 1571 1573 1580 1687 1706 3743 3744 3751 3755 3757 3823 3825 3826 3838 3843", "B3LYP-D4_atoms_Å": "Sc 0.000 0.000 0.000; O -1.732 -1.176 -0.273; C -1.714 -2.432 0.008; O -2.649 -3.218 -0.121; C -0.332 -2.903 0.560; O 0.535 -1.954 0.599; O -0.149 -4.069 0.901; O 0.367 0.363 2.114; O -0.221 0.196 -2.164; O 0.781 2.127 -0.151; O -1.718 1.350 0.385; O 2.117 -0.261 -0.562; H 0.391 1.256 2.496; H 1.007 -0.176 2.607; H -1.109 0.217 -2.557; H 0.326 0.814 -2.675; H 1.661 2.330 0.205; H 0.742 2.558 -1.020; H -1.651 2.307 0.242; H -2.601 1.073 0.094; H 2.774 0.437 -0.712; H 2.592 -1.057 -0.276", "forms_compared_with_outer_waters": {"about": "Each is from its own search, and as DFT left it. Their free energies are by ωB97M-V and the learned potential's vibrations, and are unsure by about 10 kJ/mol. ", "forms": [{"form": "[Sc(C₂O₄)(H₂O)₅]⁺", "spin": "singlet", "shape": "capped trigonal prismatic", "donors": {"carboxyl O of C₂O₄": 2, "H₂O": 5}, "free_energy_kJ_per_mol": 0}, {"form": "[Sc(C₂O₄)(H₂O)₆]⁺", "spin": "singlet", "shape": "square antiprismatic", "donors": {"carboxyl O of C₂O₄": 2, "H₂O": 6}, "free_energy_kJ_per_mol": 19}]}, "its_clusters_with_outer_waters": [{"hydrogen_bonds_given_to_the_outer_waters": 8, "hydrogen_bonds_taken_from_them": 3, "ωB97M-V_charge_on_them_e": 0.5, "B3LYP-D4_bonds_to_the_centre_Å": {"carboxyl O of C₂O₄": [2.148, 2.175], "H₂O": [2.136, 2.14, 2.164, 2.228, 2.31]}, "ωB97M-V_chemical_potential_less_that_with_no_outer_waters_kJ_per_mol": -39.9}], "the_first_cluster's_B3LYP-D4_atoms_Å": "Sc 0.000 0.000 0.000; O -1.663 -1.258 0.620; C -1.439 -2.395 1.146; O -2.285 -3.240 1.472; C 0.075 -2.684 1.359; O 0.825 -1.743 0.945; O 0.456 -3.745 1.873; O 0.806 0.928 1.746; O -0.678 -0.638 -1.927; O 0.628 1.991 -0.987; O -1.679 1.334 0.283; O 1.979 -0.422 -0.933; H 0.586 1.847 2.058; H 1.721 0.697 2.073; H -1.644 -0.540 -2.140; H -0.169 -0.458 -2.764; H 1.569 2.206 -0.886; H 0.407 2.159 -1.945; H -1.593 2.311 0.255; H -2.516 1.119 0.780; H 2.406 0.173 -1.566; H 2.701 -0.870 -0.414; O -0.969 3.986 0.147; H -0.280 3.595 -0.428; H -1.346 4.736 -0.337; O 3.190 -3.971 1.565; H 2.216 -3.909 1.733; H 3.587 -4.138 2.433; O 0.583 -0.019 -4.208; H 1.547 -0.110 -4.158; H 0.405 0.945 -4.100; O -3.271 -0.229 -2.498; H -3.938 -0.426 -1.788; H -3.600 -0.663 -3.300; O 3.250 0.231 2.561; H 3.875 0.972 2.552; H 3.573 -0.389 1.863; O 0.114 3.381 2.602; H 0.870 3.944 2.829; H -0.274 3.783 1.792; O -2.757 2.470 -2.731; H -2.984 1.512 -2.653; H -2.698 2.781 -1.814; O -3.976 0.808 1.530; H -4.486 1.617 1.685; H -4.463 0.323 0.818; O -0.178 2.496 -3.488; H 0.058 3.352 -3.876; H -1.155 2.534 -3.288; O -5.052 -0.662 -0.506; H -5.973 -0.502 -0.765; H -5.029 -1.589 -0.135; O 3.899 -1.554 0.574; H 3.680 -2.461 0.924; H 4.803 -1.607 0.229; O -4.839 -3.119 0.544; H -3.921 -3.138 0.919; H -5.426 -3.236 1.307"}], "run_times": ["a search by a learned potential (OrbMol-v2, with a cheap continuum), with single points by B3LYP-D4 in C-PCM water in PySCF, 3 runs (3 to 28 atoms): 18 to 490 s each on 8 vCPUs (AMD EPYC).", "relaxation of the likeliest forms by B3LYP-D4 in C-PCM water, in PySCF, 2 runs (25 to 28 atoms): 614 to 1,392 s each on 8 vCPUs (AMD EPYC).", "a search by a learned potential (OrbMol-v2, with a cheap continuum), with single points and forces by B3LYP-D4 in C-PCM water in PySCF (28 atoms): 324 s on 8 vCPUs (AMD EPYC).", "relaxation of the likeliest forms by B3LYP-D4 in C-PCM water, in PySCF, 2 runs (3 to 6 atoms): 17 to 27 s each on 4 vCPUs (AMD EPYC).", "vibrations by B3LYP-D4 in C-PCM water, in PySCF, 2 runs (3 to 6 atoms): 5 to 36 s each on 4 vCPUs (AMD EPYC).", "def2-TZVPD single points in PySCF, in four functionals in SMD water, and in ωB97M-V also in C-PCM and a vacuum, 9 runs (3 to 25 atoms): 11 to 893 s each on 4 vCPUs (AMD EPYC, Intel Xeon).", "vibrations by B3LYP-D4 in C-PCM water, in PySCF, 6 runs (19 to 25 atoms): 213 to 894 s each on 16 vCPUs (AMD EPYC).", "a search of outer waters by a learned potential (OrbMol-v2, with a cheap continuum), 9 runs (42 to 61 atoms): 415 to 1,556 s each on 32 vCPUs (AMD EPYC, Intel Xeon).", "relaxation with outer waters by B3LYP-D4 in C-PCM water, in PySCF, 8 runs (42 to 61 atoms): 591 to 2,362 s each on 16 vCPUs (AMD EPYC, Intel Xeon).", "def2-TZVPD single points in PySCF, in three functionals in SMD water, 6 runs (58 to 61 atoms): 650 to 1,239 s each on 32 vCPUs (AMD EPYC, Intel Xeon).", "vibrations with outer waters by B3LYP-D4 in C-PCM water, in PySCF, 10 runs (42 to 58 atoms): 1,340 to 2,976 s each on 32 vCPUs (AMD EPYC, Intel Xeon).", "def2-TZVPD single points in PySCF, in three functionals in SMD water, 3 runs (42 atoms): 539 to 714 s each on 16 vCPUs (AMD EPYC).", "a search by a learned potential (OrbMol-v2, with a cheap continuum), with single points and forces by B3LYP-D4 in C-PCM water in PySCF (28 atoms): 770 s on 16 vCPUs (Intel Xeon).", "def2-TZVPD single points in PySCF, in four functionals in SMD water, and in ωB97M-V also in C-PCM and a vacuum (25 atoms): 809 s on 8 vCPUs (AMD EPYC).", "relaxation with outer waters by B3LYP-D4 in C-PCM water, in PySCF (61 atoms): 1,125 s on 32 vCPUs (AMD EPYC)."]}